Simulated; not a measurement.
{"formula": "CaSnO3", "space_group": "Pnma", "property": "the elastic constants, and the bulk, shear and Young's moduli, in HSE06+D3", "method": {"name": "small strains in HSE06, starting from the crystal as relaxed in HSE06+D3", "program": "dft", "run_in": "HSE06+D3", "as_run": ["The DFT code strained the relaxed crystal in HSE06+D3. Its stresses are corrected for a coarse k-mesh by runs of r²SCAN+rVV10."], "in_general": "The crystal is relaxed in HSE06, with D3 dispersion if its ground state is in HSE06+D3 or has layers, chains or molecules, and strained slightly along each independent direction, in its magnetic order. Each cell's atoms are relaxed on a coarse k-mesh, and r²SCAN's change of stress on a fine one corrects for that, except in magnetic, correlated or nearly gapless insulators. The moduli are Hill's means at 0 K. The DFT code relaxes the crystal and each strained cell's atoms, and gives the stresses. Our own scripts combine them and fit the constants."}, "notes": ["The DFT code strained the relaxed crystal in HSE06+D3. Its stresses are corrected for a coarse k-mesh by runs of r²SCAN+rVV10."], "structure": {"cell": {"a": 5.635, "b": 7.819, "c": 5.462}, "sites": [["Ca", "4c", 0.0538, 0.25, 0.486], ["Sn", "4a", 0, 0, 0], ["O", "4c", 0.4614, 0.25, 0.6041], ["O", "8d", 0.2006, 0.5543, 0.697]], "relaxed_in": "HSE06+D3", "starting_structure": "a measured one from the Crystallography Open Database"}, "values": {"bulk_modulus_in_HSE06+D3_in_GPa": 177, "shear_modulus_in_HSE06+D3_in_GPa": 94, "Young's_modulus_in_HSE06+D3_in_GPa": 239}, "notes_on_the_results": {"notes": ["Elastic constants in GPa (atoms relaxed under strains of about 1%, x along a and y in the plane of a and b): C₁₁ = 322, C₁₂ = 109, C₁₃ = 130, C₂₂ = 303, C₂₃ = 106, C₃₃ = 278, C₄₄ = 84.7, C₅₅ = 96.4, C₆₆ = 104.", "A polycrystal, by Hill's mean: bulk modulus 177 GPa, shear modulus 93.8 GPa, Young's modulus 239 GPa, Poisson's ratio 0.27.", "Held at HSE06+D3's lattice and not its own, and with its atoms relaxed, r²SCAN+rVV10 gives a bulk modulus of 185 GPa and a shear modulus of 92.7 GPa."]}, "run_times": {"this_calculation": ["r²SCAN+rVV10 relaxation in a fixed cell for the elastic constants, 7 runs (20 atoms, 90 k-points): from 10 s (4 steps) to 29 s (3 steps) on 16 vCPUs, summing to 2.1 min.", "HSE06+D3 relaxation in a fixed cell for the elastic constants, 6 runs (20 atoms, 18 k-points, 3 steps): 11 to 40 s each on 16 vCPUs, summing to 2.8 min.", "r²SCAN+rVV10 single point for the elastic constants, 6 runs (20 atoms, 18 k-points): 8 to 9 s each on 4 vCPUs, summing to 49 s.", "r²SCAN+rVV10 single point for the elastic constants, 6 runs (20 atoms, 90 k-points): 5 to 14 s each on 16 vCPUs, summing to 54 s.", "Together these used 95 vCPU-minutes."]}}